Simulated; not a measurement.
{"formula": "Ba2CrNbO6", "space_group": "P6_3/mmc", "property": "thermal expansion", "method": {"name": "the quasi-harmonic approximation to first order (Grüneisen's relation), by finite displacements in r²SCAN+U", "program": "The DFT code for the forces and stresses, with our own scripts for the phonons and their sums", "known_error": "In our test of r²SCAN on 31 insulators without moments, mostly simple and all bonded in three dimensions, the mean coefficient near 300 K was typically 9% from the measured one, and nine in ten were within 20%, while the seven whose axes were compared, all uniaxial, were typically 1 × 10⁻⁶/K off along an axis and 4 at worst, which a crystal that expands more may exceed."}, "notes": ["The phonons are frozen waves at one special wavevector, in a supercell of 80 atoms, with the crystal pulled and pushed by up to 0.8%.", "The modes and the stiffness are kept as at 0 K, so above 300 K a real crystal's coefficient usually rises further than these do.", "The full quasi-harmonic approximation, which lets the crystal soften as it swells, tends to overshoot in insulators. Here the full approximation takes each frequency as a straight line in the strain. In our test on seven cubic crystals, a fifth to a third of its rise over the first-order value came from that simplification.", "In our test, a finer set of wavevectors typically moved the Grüneisen parameter of a group of modes by under 0.1, but by up to 0.4, and its mean frequency by up to 6%.", "The listed modes are at the volume of 0 K, and their Grüneisen parameters are for pressure from all sides. A single mode's is less sure than a group's, above all at a low frequency.", "Left out are defects, melting and other changes of phase, and any anharmonicity beyond the modes' shift with strain.", "The spins are held in their order of 0 K at every temperature, so the change of volume as that order is lost, as in Invar, is left out too, as is their heat capacity.", "Heat's excitation of an ion's low-lying d or f levels isn't calculated, so where such levels are unequally filled the axes can be far off.", "A mean coefficient is over the directions, and at one temperature unless a range is named. The bulk moduli are Reuss's bound. Those at 0 and 300 K are the static lattice's at those temperatures' volumes, so they have only the softening that comes from swelling. The modes are grouped by frequency, and their Grüneisen parameters are weighted by heat capacity. Those, the thermal pressures and any compliances are at the volume of 0 K with zero-point motion, and the mean coefficient is the thermal pressure over three times the modulus there.", "The remaining notes are on the crystal's structure and ground state.", "In our tests on oxides, the gap in r²SCAN with a U missed measured ones by 0.5 eV on average, and was about as often too wide as too narrow.", "r²SCAN+U can choose the wrong magnetic order, or give one to a crystal that really has none."], "structure": {"cell": {"a": 5.749, "c": 18.842}, "sites": [["Ba", "2a", 0, 0, 0], ["Ba", "2c", "1/3", "2/3", 0.25], ["Ba", "4f", "1/3", "2/3", 0.6409], ["Cr", "4e", 0, 0, 0.183], ["Nb", "4f", "1/3", "2/3", 0.0644], ["O", "6g", 0.5, 0, 0], ["O", "6h", 0.8496, 0.6992, 0.25], ["O", "12k", 0.1696, 0.3392, 0.1212]], "relaxed_in": "r²SCAN+U (U = 1 eV on Cr)", "starting_structure": "a calculated one from the Materials Project"}, "values": {"mean_linear_expansion_at_300_K_1e-6_per_K": 9.4, "expansion_by_axis_at_300_K_1e-6_per_K": {"a": 10.1, "b": 10.1, "c": 7.9}, "thermal_pressure_by_axis_at_300_K_MPa_per_K": {"a": 4.2, "b": 4.2, "c": 3.9}, "compliances_at_0_K_per_TPa": {"S11 + S12": 3.34, "S13": -0.98, "S33": 4.14}, "mean_linear_expansion_by_temperature_1e-6_per_K": {"100 K": 5.1, "200 K": 8.0, "300 K": 9.4, "400 K": 10.0, "500 K": 10.4, "700 K": 10.7, "1000 K": 10.9, "1300 K": 11.0}, "mean_linear_expansion_from_300_to_1000_K_1e-6_per_K": 10.5, "fully_quasi_harmonic_expansion_at_300_K_1e-6_per_K": 9.8, "mean_gruneisen_parameter_at_300_K": 1.66, "mean_frequency_by_third_of_the_modes_cm-1": {"lowest": 129, "middle": 298, "highest": 533}, "gruneisen_parameter_by_third_of_the_modes": {"lowest": 2.2, "middle": 1.3, "highest": 1.3}, "part_of_mean_expansion_by_third_of_the_modes_1e-6_per_K": {"lowest": 5.1, "middle": 2.5, "highest": 1.8}, "thermal_pressure_at_300_K_MPa_per_K": 4.1, "zero_point_swelling_percent_of_volume": 0.65, "volume_at_300_K_Å3_per_atom": 13.65, "density_at_300_K_g_per_cm3": 6.27, "static_bulk_modulus_GPa": 149, "bulk_modulus_at_0_K_GPa": 145, "bulk_modulus_at_300_K_GPa": 142, "heat_capacity_at_constant_pressure_at_300_K_J_per_K_mol_atoms": 20.3, "specific_heat_at_300_K_J_per_g_K": 0.394, "calculated_wavevectors": [{"at": "M", "modes_as_cm-1_and_gruneisen_parameter": [[75, 3.4], [75, 3.4], [80, 3.3], [80, 3.3], [84, 2.8], [86, 2.7], [93, 2.1], [96, 3.0], [96, 2.4], [98, 2.4], [98, 2.3], [98, 2.6], [100, 2.9], [100, 2.1], [101, 2.9], [102, 2.5], [102, 2.6], [103, 2.4], [103, 2.1], [105, 2.0], [113, 2.0], [121, 2.1], [123, 2.4], [141, 1.9], [141, 1.6], [147, 0.9], [148, 1.6], [151, 1.0], [151, 1.6], [155, 1.7], [170, 2.12], [171, 2.28], [176, 1.37], [184, 1.7], [184, 1.89], [185, 1.27], [192, 2.85], [207, 1.79], [208, 2.08], [208, 1.98], [210, 1.49], [213, 2.47], [217, 1.78], [218, 1.47], [220, 2.93], [229, 2.04], [234, 3.78], [235, 1.58], [238, 1.82], [241, 0.96], [245, 1.03], [253, 1.41], [253, 1.67], [261, 1.41], [267, 2.06], [269, 1.24], [278, 1.42], [281, 1.19], [299, 0.85], [300, 0.82], [303, 1.04], [303, 1.11], [307, 1.33], [311, 0.88], [314, 1.1], [317, 1.07], [320, 0.62], [336, 1.08], [344, 0.66], [355, 0.73], [356, 0.58], [357, 1.15], [367, 0.67], [369, 0.75], [378, 0.7], [379, 0.6], [383, 0.68], [385, 0.45], [387, 0.46], [396, 0.55], [397, 0.56], [401, 0.69], [405, 0.68], [406, 0.98], [416, 0.72], [423, 0.62], [423, 1.31], [423, 1.31], [445, 1.68], [449, 0.58], [451, 1.37], [452, 0.57], [458, 0.69], [467, 0.63], [471, 1.26], [472, 1.49], [475, 2.26], [479, 1.99], [481, 2.02], [482, 2.03], [496, 2.31], [510, 2.09], [516, 1.42], [520, 1.33], [553, 1.05], [556, 1.04], [564, 2.03], [570, 2.0], [575, 1.64], [579, 1.7], [603, 0.84], [606, 0.86], [664, 1.27], [671, 1.21], [691, 1.26], [701, 1.21], [757, 1.22], [760, 1.22], [777, 1.26], [778, 1.26]]}]}, "ground_state": {"method": "r²SCAN+U", "program": "dft", "energy_above_hull_meV_per_atom": 0, "magnetic_order": "antiferromagnetic"}, "notes_on_the_results": {"notes": ["The wavevectors were chosen by the learned potential PET-OMat, which gives 11.1 × 10⁻⁶/K for the mean coefficient at 300 K, on a structure that the potential relaxed and DFT didn't. In our tests on smaller cells such a set typically missed a denser one's mean coefficient by 1%, and one time in ten by 4%, and an axis by three times as much.", "No mode at these wavevectors has a negative Grüneisen parameter.", "In DFT the crystal has no imaginary mode at the wavevectors that were calculated for these numbers, near the volume that zero-point motion gives it. It is stable throughout the zone in the learned potential PET-OMat, on a structure that the potential relaxed and DFT didn't.", "A separate calculation of its harmonic spectrum, by frozen waves, found no imaginary mode at its own wavevectors."]}, "run_times": {"this_property": ["The learned potential PET-OMat, relaxation, and quasi-harmonic phonons in supercells (40-atom unit cell): 5.2 min on 16 vCPUs (AMD EPYC).", "r²SCAN+U single point, 122 runs (80 atoms, 24 k-points, spin-polarised): 35 s to 2.9 min each on 16 vCPUs, summing to 3.5 h.", "Together these used 57 vCPU-hours."]}}